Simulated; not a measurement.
{"formula": "Tl5BiF8", "space_group": "R-3m", "property": "band gap", "method": {"name": "HSE06, without phonons or spin–orbit coupling, but for the values that name the coupling", "program": "dft", "known_error": "In our tests on ten halides of Tl or Pb, HSE06 without spin–orbit coupling missed the measured gap by 0.3 eV on average, either way."}, "notes": ["The change that spin–orbit coupling makes to the gap is from HSE06 made self-consistent with it.", "In our tests on five halides of Tl or Pb, HSE06's gap with the coupling was 0.4 to 1.0 eV narrower than the measured one."], "values": {"band_gap_eV": 4.37, "gap_type": "direct", "valence_top_at": "Γ", "conduction_bottom_at": "Γ", "least_direct_gap_eV": 4.37, "band_gap_with_spin_orbit_eV": 3.99, "least_direct_gap_with_spin_orbit_eV": 3.99}, "structure": {"cell": {"a": 7.82, "c": 19.325}, "sites": [["Tl", "6c", 0, 0, 0.3703], ["Tl", "9d", 0.5, 0, 0.5], ["Bi", "3a", 0, 0, 0], ["F", "6c", 0, 0, 0.2452], ["F", "18h", 0.1364, 0.8636, 0.0688]], "relaxed_in": "r²SCAN", "starting_structure": "a calculated one from the Alexandria database"}, "ground_state": {"method": "r²SCAN", "program": "dft", "energy_above_hull_meV_per_atom": 85, "band_gap_eV": 3.66, "band_gap_with_spin_orbit_eV": 3.29, "magnetic_order": "none"}, "notes_on_the_results": {"notes": ["The remaining notes are on the crystal's structure and ground state.", "The crystal's relaxation began in space group C2/m with 14 atoms in the primitive cell, and ended within 0.03 Å of the higher symmetry of space group R-3m."]}, "run_times": {"this_property": ["HSE06 single point with band energies (14 atoms, 16 k-points, bands at 3 k-points): 78 s on 16 vCPUs (Intel Xeon).", "HSE06 single point (14 atoms, 16 k-points): 14 s on 16 vCPUs (Intel Xeon).", "HSE06+SOC single point (14 atoms, 16 k-points): 32 s on 16 vCPUs (AMD EPYC).", "Together these used 33 vCPU-minutes."]}}